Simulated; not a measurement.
{"formula": "TiPd6Sb", "space_group": "P4/mmm", "property": "Bader charges", "method": {"name": "r²SCAN, with Bader's analysis of the density", "program": "our DFT code", "known_error": "In our tests on over 100 crystals, our DFT code's and VASP's mean charges of an element differed by 0.01 e in the median, and by about 0.3 e at most, in perchlorates, where our DFT code's match a calculation with all the electrons."}, "notes": ["A Bader charge is not an oxidation state: in a salt it's usually smaller, and in an alloy it also counts how the atoms share the space.", "Our own script averages the atoms' charges, and gives any maximum of the density on a bond between two like atoms of a non-metal or metalloid to those atoms.", "Electrons between the atoms, as in an electride, count as an atom's unless the density has a maximum there.", "The values leave out spin–orbit coupling."], "structure": {"cell": {"a": 5.624, "c": 3.919}, "sites": [["Ti", "1a", 0, 0, 0], ["Pd", "2f", 0, 0.5, 0], ["Pd", "4k", 0.2409, 0.2409, 0.5], ["Sb", "1c", 0.5, 0.5, 0]], "relaxed_in": "r²SCAN", "starting_structure": "a calculated one from the Alexandria database"}, "values": {"mean_charges_e": {"Ti": 1.59, "Pd": -0.36, "Sb": 0.58}, "mean_basin_volumes_Å3": {"Ti": 9.7, "Pd": 16.2, "Sb": 17.3}}, "ground_state": {"method": "r²SCAN", "program": "our DFT code", "energy_above_hull_meV_per_atom": 46, "magnetic_order": "none"}, "run_times": {"this_property": ["Our DFT code, r²SCAN single point with Bader charges (8 atoms, 700 k-points): 20 s on 4 vCPUs (AMD EPYC)."]}}